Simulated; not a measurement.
{"formula": "Li2Fe3SnO8", "space_group": "Cc", "property": "effective masses", "method": {"name": "r²SCAN+U without spin–orbit coupling or phonons, as the bare bands' conductivity masses, averaged over each edge's carriers at 300 K", "program": "The DFT code and BoltzTraP2 26.3.1"}, "notes": ["A carrier's mass is the harmonic mean over directions.", "The distance to the next band is the least at one k-point, among the states within 0.1 eV of the edge.", "A density-of-states mass is that of one band with both spins which would hold as many carriers.", "The moments are held in their order, which a real crystal may have lost at 300 K. Another order, even of nearly the same energy, can halve or double a heavy mass.", "These masses can depend strongly on the U, and with the same U two codes differed by a quarter in one of our tests. Real carriers in such a crystal may hop as small polarons, which are left out.", "Coordinates of k are in the reciprocal axes of the conventional cell.", "The remaining notes are on the crystal's structure and ground state.", "In our tests on oxides, the gap in r²SCAN with a U missed measured ones by 0.5 eV on average, and was about as often too wide as too narrow.", "r²SCAN+U can choose the wrong magnetic order, or give one to a crystal that really has none."], "caution": "Some of these results are doubtful; see the notes after them.", "structure": {"cell": {"a": 5.966, "b": 10.189, "c": 9.651, "beta": 91.05}, "sites": [["Li", "4a", 0, 0.0032, 0], ["Li", "4a", 0.0012, 0.3344, 0.5982], ["Fe", "4a", 0.0046, 0.1691, 0.2811], ["Fe", "4a", 0.2471, 0.4163, 0.2775], ["Fe", "4a", 0.256, 0.0855, 0.7776], ["Sn", "4a", 0.0069, 0.3308, 0.0029], ["O", "4a", 0.0048, 0.3231, 0.3851], ["O", "4a", 0.0061, 0.1614, 0.8915], ["O", "4a", 0.2325, 0.2589, 0.1524], ["O", "4a", 0.2368, 0.0846, 0.3952], ["O", "4a", 0.2546, 0.4221, 0.8967], ["O", "4a", 0.2869, 0.2493, 0.6571], ["O", "4a", 0.4935, 0.0185, 0.6513], ["O", "4a", 0.4998, 0.4906, 0.6871]], "relaxed_in": "r²SCAN+U (U = 2.5 eV on Fe)", "starting_structure": "a calculated one from the Materials Project"}, "values": {"electron_mass_mₑ": 3.6, "electron_masses_by_direction_mₑ": {"along b": 1.8, "at 4° from the normal to the bc plane": 3.9, "at 4° from c": 33}, "electron_density_of_states_mass_mₑ": 4.0, "effective_density_of_conduction_states_at_300_K_per_cm3": 2e+20, "conduction_bottom_at": "zone-boundary point k = (0, 1, 0)", "distance_to_the_next_conduction_band_of_its_spin_eV": 0.0, "distance_to_the_conduction_bottom_of_the_other_spin_eV": 1.47, "hole_mass_mₑ": 2.6, "hole_masses_by_direction_mₑ": {"at 4° from [101]": 1.6, "along b": 2.6, "at 23° from [10−1]": 6.2}, "hole_density_of_states_mass_mₑ": 3.6, "effective_density_of_valence_states_at_300_K_per_cm3": 1.7e+20, "valence_top_at": "zone-boundary point k = (0.5, 0.5, −0.5)", "distance_to_the_next_valence_band_of_its_spin_eV": 0.09, "distance_to_the_valence_top_of_the_other_spin_eV": 0.23}, "ground_state": {"method": "r²SCAN+U", "program": "dft", "energy_above_hull_meV_per_atom": 44, "magnetic_order": "ferrimagnetic", "kind_of_order_is_decided_in_this_method": false}, "notes_on_the_results": {"notes": ["The gap of these bands, 0.24 eV, is well under HSE06's, 1.23, but HSE06 can overstate the gaps of such compounds, so either may be the nearer.", "The real crystal may be a metal, without these band edges.", "The remaining notes are on the crystal's structure and ground state.", "The crystal's relaxation began in space group P6_3mc with 28 atoms in the primitive cell, and didn't keep that symmetry.", "Learned potentials relaxed some other structures of this formula and put them higher, and DFT didn't calculate them, so one may still be lower.", "The magnetic order is undecided, since the runs disagree on how the lowest states rank.", "Against the structure on which the magnetic orders were first compared, the lowest one's relaxation strains the crystal by up to 1.3% and shifts atoms by up to 0.11 Å."], "on_the_method": {"known_error": "We have no test on magnets or on bands as narrow as its electrons', whose masses depend strongly on the functional and the U, and whose real carriers often hop as small polarons."}}, "run_times": {"this_property": ["r²SCAN+U single point with band energies, 6 runs (28 atoms, 128 k-points, spin-polarised): from 46 s (bands at 1 k-point) to 4.5 min (bands at 301 k-points) on 16 vCPUs (Intel Xeon), summing to 17 min.", "BoltzTraP2, band interpolation and Boltzmann transport (28 atoms, 8 bands, 574 irreducible k-points): 6 s on 4 vCPUs (Intel Xeon).", "Together these used 4.6 vCPU-hours."]}}